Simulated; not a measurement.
{"formula": "Hf4C2BiSe", "space_group": "P-6m2", "property": "optical response and colour of a metal", "method": {"name": "r²SCAN", "program": "dft", "known_error": "In our tests on 21 metals, its reflectance near 633 nm missed the measured one by 4 percentage points in the median, but by 19 to 28 in copper, TiN and AuAl₂, and in an earlier test by 38 in VN."}, "notes": ["The spectrum is that of independent particles, without local fields or spin–orbit coupling. The free electrons' damping isn't calculated, but taken as 0.1 eV. The transitions between bands are smeared by 0.1 eV, and their lifetimes, which would smooth peaks and dips, are left out.", "A reflectance is a flat surface's at normal incidence, and the colour is that of its mirror reflection in daylight. They and ε are means over polarisations. The film is free-standing and has that mean ε, and the sunlight is AM1.5G. The sphere is far smaller than the wavelength, and a value for a range is a mean over photon energy.", "The lowest plasmon is taken as the first energy at which ε₁ rises through zero with an ε₂ under 2, or under 5 if that zero is sharp. The strongest peak of energy loss can lie far higher. Over 8 eV ε₁ often grazes zero, so the plasmon can be many eV wide, and another zero could have counted. Its energy hasn't been tested against measurement."], "structure": {"cell": {"a": 3.44, "c": 13.268}, "sites": [["Hf", "2g", 0, 0, 0.3544], ["Hf", "2h", "1/3", "2/3", 0.1782], ["C", "2i", "2/3", "1/3", 0.2663], ["Bi", "1a", 0, 0, 0], ["Se", "1d", "1/3", "2/3", 0.5]], "relaxed_in": "r²SCAN", "starting_structure": "a calculated one from the Open Quantum Materials Database"}, "values": {"unscreened_plasma_energy_of_free_electrons_eV": 4.58, "least_unscreened_plasma_energy_over_polarisations_eV": 2.68, "polarisation_of_plasmon_and_onset": "across c", "lowest_plasmon_eV": 19.61, "interband_onset_eV": null, "reflectance_percent": {"450 nm": 44, "550 nm": 53, "633 nm": 53, "650 nm": 54}, "permittivity_at_633_nm": {"ε1": -0.53, "ε2": 16}, "interband_ε2": {"0.5 eV": 39, "0.75 eV": 36, "1 eV": 27, "1.25 eV": 25, "1.5 eV": 23, "2 eV": 16, "3 eV": 9.2, "5 eV": 12}, "plasmonic_quality_−ε1/ε2_at_633_nm": 0.03, "colour_CIELAB": {"L*": 78, "a*": -3, "b*": 7, "C*": 8}, "sunlight_absorbed_by_an_opaque_piece_percent": 44, "daylight_through_a_10_nm_film_percent": 30, "width_of_hyperbolic_range_eV": 0.0, "absorption_of_a_small_sphere_in_water_um2_per_um3": {"400 to 700 nm": 19, "700 to 1350 nm": 5.4}, "mean_interband_ε2_from_800_to_2500_nm": 30}, "ground_state": {"method": "r²SCAN", "program": "dft", "energy_above_hull_meV_per_atom": 14, "magnetic_order": "none"}, "notes_on_the_results": {"notes": ["The free electrons' plasma energy is 4.58 eV (5.3 across c and 2.7 along c). The plasmon is given for light polarised across c, where the crystal conducts best. That polarisation's ε₁ first rises through zero at 3.23 eV, but with an ε₂ of 7.2 that is too damped to count as a plasmon. The lowest zero that is sharp, or has little loss, is the plasmon at 19.61 eV.", "Up to 8 eV, the mean ε₂ of the transitions between bands has local peaks of 39 at 0.5 eV and 12 at 4.9 eV. For light polarised across c, the ε₂ of the transitions between bands is already over 1 at 0.3 eV, the lowest energy that is looked at, so no onset is given. A clear window, in which it stays under 1 just above the plasmon, is looked for only where the plasmon lies under 5 eV.", "At 633 nm, by axis, ε is −5.1 + 17i across c and 8.6 + 15i along c. Depending on the polarisation, it reflects 58% across c and 44% along c, a contrast of 14 points.", "The absorption of a small sphere of it in water has no strong, clear peak between 0.5 and 5 eV. The sphere's plasmon needs ε₁ near −3.5 and a small ε₂.", "From 0.55 eV to 3.22 eV, ε₁ is negative for one polarisation and positive for another, and that is the widest of several such stretches. But to count as hyperbolic it has to be larger in size than ε₂ in both, and no such range is 0.05 eV wide. Within that stretch it comes nearest at 2.32 eV, where ε is −6.4 + 14i across c and 8.3 + 13i along c."]}, "run_times": {"this_property": ["r²SCAN single point with independent-particle optics (8 atoms, 676 k-points, 134 bands, k·p interpolation between the k-points): 1.9 min on 4 vCPUs (AMD EPYC)."]}}